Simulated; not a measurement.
{"subject": "Segregation of Cu in place of Ir to the Σ3 (112)[1-10] symmetric tilt boundary of IrAl (CsCl type)", "series": ["Guests in place of Ir at the Σ3 (112)[1-10] symmetric tilt boundary of IrAl (CsCl type), in which the guest changes", "Cu in place of Ir at the grain boundaries of IrAl (CsCl type), in which the boundary changes"], "method": "Plane-wave PAW r²SCAN, at a cutoff of 570 eV, with no spin–orbit coupling, zero-point energy or entropy. The periodic cell has 160 sites and one guest for every 0.88 nm² of the boundary, 9.9 Å from its images. Its size is fixed, and its second boundary, whose atoms are held, is 12.4 Å away. The learned potential PET-MAD proposed forms at the boundary from 30 starts. r²SCAN relaxed 3 of those forms, mostly the likeliest to be lowest. The perfect crystal, in a cell of 128 sites, was searched likewise. Throughout, the perfect crystal included, the guest replaces one Ir atom. It may prefer another sort of site, which isn't compared here. A guest beside a vacancy wasn't tried, and a large one may lie lower there. Relaxations ran to 0.015 eV/Å, looser than the program's default, on 4 k-points with a Gaussian smearing of 0.25 eV. Each energy is a single point on 27 k-points, at a smearing of 0.15 eV, with a search for lower electronic states, extrapolated to no smearing. In those the program solves a few k-points and interpolates to the rest, which isn't its default, and the search's trials take a coarser mesh. The other cells' meshes are about as dense. The other methods are such single points on r²SCAN's lowest structures, scaled to their own volume of IrAl: PBEsol (360 eV, lengths × 0.9984) and RPBE (360 eV, lengths × 1.0128). Neighbours are an element's atoms up to 1.25 times as far as its nearest. A segregation energy is a form's energy less that of the guest's lowest form in the perfect crystal, so a negative one means that the boundary binds it. Whether the guest would dissolve or precipitate isn't tested.", "known_errors": "In our tests on 6 cases in conducting compounds, twice the area moved the lowest segregation energy by 0.03 eV on average (3% of the mean size, and at most 0.05 eV), and the change in the work of separation by 0.02 eV on average (2% of the mean size, and at most 0.03 eV). Harder searches on other potentials found a form over 0.05 eV lower, in the bulk or at the boundary, in 1 of 20 random cases, and on the faces in 1 of 20. The wider cells were of NiAl, RuAl and TiN, the searches were in those, ZrN and TaN, and neither had a silicide or an antisite. Perfect IrAl is barely stable against vacancies, and in r²SCAN slightly unstable. ", "lab_check": "Too few measurements could be compared to pass or fail our segregation energies in conducting compounds. Against the only one, a loosely measured free energy in NiAl, r²SCAN bound the guest too strongly, by 438% of the measured size.", "clean_boundary": {"method": "r²SCAN", "crystal": "CsCl type", "sigma": 3, "disorientation_deg": 60.0, "energy_J_m2": 0.603, "excess_volume_A": 0.17, "work_of_separation_J_m2": 4.16, "roomiest_hole_radius_A": 1.9, "roomiest_hole_radius_in_the_bulk_A": 1.67, "repeat_in_coincidence_cells": 1, "found_by": "A search of 1,282 trials on interatomic potentials, ranked by the learned PET-MAD, varied the grains' slide, the boundary's number of atoms and its repeat, at the crystal's composition. r²SCAN relaxed the lowest candidates, and this is the lowest of those that ended soundly, or the simplest that ties with it."}, "in_the_perfect_crystal": [{"form": "in place of Ir", "r²SCAN": {"site_without_the_guest": {"neighbours": "8 Al at a mean 2.59 Å and 6 Ir at a mean 2.99 Å", "Voronoi_volume_A3": 13.4}, "guest_to_neighbours_A": {"Al": [2.54, 2.54, 2.54, 2.54, 2.54, 2.54, 2.54, 2.54], "Ir": [3.0, 3.0, 3.0, 3.01, 3.01, 3.01]}, "guest_Voronoi_volume_A3": 12.9, "largest_move_of_the_host_A": 0.05, "guest_Bader_charge_e": -0.73}}], "at_the_boundary": [{"form": "in place of Ir, 1.4 Å from the plane", "such_places_per_nm2": 9.11, "r²SCAN": {"site_without_the_guest": {"neighbours": "7 Al at a mean 2.59 Å and 6 Ir at a mean 2.95 Å", "Voronoi_volume_A3": 13.9}, "guest_to_neighbours_A": {"Al": [2.48, 2.55, 2.55, 2.55, 2.62, 2.62, 2.62], "Ir": [2.67, 2.9, 2.9, 2.98, 3.16, 3.17]}, "guest_Voronoi_volume_A3": 13.6, "largest_move_of_the_host_A": 0.09, "guest_Bader_charge_e": -0.6, "segregation_energy_eV": -0.54}}, {"form": "in place of Ir, 2.5 Å from the plane (the tightest site)", "such_places_per_nm2": 9.11, "r²SCAN": {"site_without_the_guest": {"neighbours": "8 Al at a mean 2.60 Å and 6 Ir at a mean 3.00 Å", "Voronoi_volume_A3": 13.5}, "guest_to_neighbours_A": {"Al": [2.54, 2.54, 2.56, 2.57, 2.57, 2.58, 2.59, 2.59], "Ir": [2.94, 2.94, 3.04, 3.04, 3.06, 3.07]}, "guest_Voronoi_volume_A3": 13.1, "largest_move_of_the_host_A": 0.05, "guest_Bader_charge_e": -0.62, "segregation_energy_eV": 0.03}}, {"form": "in place of Ir, on the plane (the roomiest site)", "such_places_per_nm2": 4.56, "r²SCAN": {"site_without_the_guest": {"neighbours": "8 Al at a mean 2.63 Å and 6 Ir at a mean 3.05 Å", "Voronoi_volume_A3": 14.2}, "guest_to_neighbours_A": {"Al": [2.54, 2.61, 2.62, 2.65, 2.69, 2.69, 2.7, 2.7], "Ir": [2.99, 3.0, 3.0, 3.0, 3.07, 3.07]}, "guest_Voronoi_volume_A3": 14.3, "largest_move_of_the_host_A": 0.05, "guest_Bader_charge_e": -0.59, "segregation_energy_eV": 0.58}}], "lowest_form": {"segregation_energy_eV": {"r²SCAN": -0.54, "PBEsol": -0.48, "RPBE": -0.47}, "agreement": "The methods agree on the sign. In r²SCAN, PBEsol and RPBE the boundary binds the guest. They span 0.07 eV, or 13% of the largest."}, "cohesion": {"method": "The cell is parted at a cut whose work is within 3% of the least that was found for the clean boundary, by 13 Å of vacuum, with a dipole correction, and relaxed. The change in the work of separation is the guest's energy on the faces less that in its lowest form at the boundary (Rice and Wang's measure), so a positive one strengthens it and a negative one embrittles it. This is ideal brittle parting, with no plasticity, and it matters only as far as the guest gathers there. r²SCAN relaxed 3 of the potential's forms on the faces.", "lab_check": "Too few measurements could be compared to pass or fail our changes to cohesion in conducting compounds. r²SCAN had the right sign for 0 of 2 guests that mechanical tests find to strengthen NiAl's boundaries, or for 2 of 2 with the guest left where the cut finds it. No other compound was checked.", "with_the_guest_in_its_lowest_form_on_or_just_under_either_face": {"form": "in place of Ir, 0.2 Å beneath the outermost plane of a face that ends in Al and Ir", "r²SCAN": {"site_without_the_guest": {"neighbours": "5 Al at a mean 2.51 Å and 3 Ir at a mean 2.92 Å"}, "guest_to_neighbours_A": {"Al": [2.38, 2.51, 2.51, 2.53, 2.8], "Ir": [2.77, 2.77, 2.86]}, "largest_move_of_the_host_A": 0.12, "guest_Bader_charge_e": -0.71, "change_in_work_function_eV": -0.11, "segregation_energy_eV": -0.95}, "change_in_work_of_separation_eV_per_guest": {"r²SCAN": -0.41, "PBEsol": -0.52, "RPBE": -0.42}, "at_this_coverage": {"r²SCAN": {"J_m2": -0.07, "percent_of_the_clean_work": -1.8}}, "agreement": "The methods agree on the sign. In r²SCAN, PBEsol and RPBE it lowers the work of separation of the boundary. They span 0.11 eV, or 21% of the largest."}, "with_the_guest_left_where_that_cut_finds_it": "the same form"}, "structure": {"about": "The lowest form at the boundary, relaxed in r²SCAN, in Å, from the guest outwards. The boundary is normal to z.", "cell": [[8.467, 5.185, 0.0], [-8.467, 5.185, 0.0], [0.0, 0.0, 24.784]], "atoms": "Cu 0.00 0.00 0.00; Al 0.00 -0.77 -2.36; Al 0.00 -2.55 0.01; Al 2.10 0.95 -1.10; Al -2.10 0.95 -1.10; Al 0.00 2.62 0.05; Al 2.11 -0.78 1.36; Al -2.11 -0.78 1.35; Ir 0.00 0.08 2.67; Ir 2.10 -1.64 -1.15; Ir -2.10 -1.64 -1.15; Ir 0.00 1.81 -2.37; Ir 2.18 1.83 1.37; Ir -2.20 1.83 1.37; Al 0.00 -2.49 2.67; Al 0.00 2.66 2.69; Ir 0.00 -3.37 -2.42; Ir -2.11 0.09 -3.61; Ir 2.11 0.09 -3.61; Ir 2.10 -3.39 1.36; Ir -2.12 -3.39 1.36; Ir 4.23 0.09 -0.01; Ir -4.23 0.09 -0.01; Ir -2.11 3.55 -1.16; Ir 2.12 3.55 -1.16; Al 2.10 0.99 3.83; Al -2.10 0.99 3.83; Ir 2.12 -1.61 3.88; Ir -2.12 -1.61 3.88; Al -2.12 -2.49 -3.59; Al 2.12 -2.50 -3.60; Al 4.22 -2.52 0.02; Al -4.23 -0.78 -2.38; Al 0.00 0.97 -4.82; Al 4.23 -0.78 -2.38; Al -4.22 -2.52 0.02; Al 2.11 2.69 -3.59; Al -2.11 2.69 -3.59; Al 0.00 4.41 -2.38; Ir 4.24 0.12 2.73; Ir -4.24 0.12 2.73; Ir 0.00 -1.63 -4.83; Ir 0.00 -5.12 0.00; Al 0.00 -0.73 5.08; Ir 4.22 1.81 -2.42; Ir -4.22 1.81 -2.42; Ir 0.00 1.86 5.13; Al 4.22 -2.48 2.69; Al -4.23 -2.48 2.69; Ir -2.12 3.57 3.89; Ir 2.12 3.57 3.89; Ir 0.00 -5.08 2.73; Ir 0.00 3.56 -4.83; Ir 0.00 -3.33 5.13; Al 0.00 -4.22 -4.83; Al 2.11 -0.76 -6.06; Al -2.12 -0.76 -6.05; Al 4.23 0.96 -4.83; Al -4.23 0.96 -4.83; Al 6.34 0.96 -1.13; Al -6.35 0.96 -1.13; Al -6.34 -0.79 1.36; Al 6.34 -0.79 1.36; Ir 4.23 -1.63 -4.83; Ir -4.24 -1.63 -4.83; Ir 2.11 1.84 -6.05; Ir -2.12 1.84 -6.05; Al 4.24 -0.74 5.10; Al -4.24 -0.74 5.10; Ir 2.11 0.13 6.33; Ir -2.12 0.13 6.33; Al 0.00 4.44 5.11; Ir 4.23 1.85 5.14; Ir -4.23 1.85 5.14; Al 2.12 -2.46 6.32; Al -2.12 -2.46 6.32; Al -2.12 2.72 6.32; Al 2.12 2.72 6.32; Ir 2.12 -3.35 -6.05; Ir -2.12 -3.35 -6.05; Ir 0.00 0.12 -7.25; Ir 6.35 0.09 -3.61; Ir -6.35 0.09 -3.61; Al 6.35 0.99 3.85; Al -6.35 0.99 3.85; Al 0.00 0.99 7.55; Al 0.00 -2.47 -7.28; Ir 0.00 -1.60 7.55; Al 0.00 2.71 -7.28; Ir 0.00 3.58 7.56; Ir 4.23 0.12 -7.25; Ir -4.23 0.12 -7.25; Al 0.00 -4.19 7.55; Al 4.23 0.99 7.55; Al -4.23 0.99 7.55; Al 4.23 -2.47 -7.28; Al -4.24 -2.47 -7.28; Ir 4.23 -1.60 7.56; Ir -4.23 -1.60 7.55; Al 6.35 -0.76 -6.06; Al -6.35 -0.76 -6.06; Al 2.12 0.98 -8.53; Al -2.12 0.98 -8.53; Ir 0.00 -5.07 -7.25; Ir 2.12 -1.60 -8.50; Ir -2.12 -1.60 -8.50; Ir 6.35 0.13 6.34; Ir -6.35 0.13 6.34; Al 2.12 -0.74 8.78; Al -2.12 -0.74 8.78; Ir 2.12 1.86 8.77; Ir -2.12 1.86 8.77; Ir 2.12 3.58 -8.50; Ir -2.12 3.58 -8.50; Ir -2.12 -3.33 8.77; Ir 2.12 -3.32 8.78; Al 0.00 -0.71 -9.70; Ir 0.00 1.87 -9.66; Ir 0.00 0.13 9.97; Ir 0.00 -3.32 -9.66; Al 0.00 -2.46 10.01; Al 0.00 2.73 10.01; Al 4.23 -0.71 -9.70; Al -4.23 -0.71 -9.70; Al 0.00 4.47 -9.70; Al 6.35 0.99 -8.53; Al -6.35 0.99 -8.53; Ir 4.23 1.87 -9.66; Ir -4.23 1.87 -9.66; Ir 4.23 0.13 9.97; Ir -4.23 0.13 9.97; Al 6.35 -0.74 8.79; Al -6.35 -0.74 8.79; Al 4.23 -2.46 10.01; Al -4.23 -2.46 10.01; Ir 0.00 -5.05 9.98; Ir 2.12 0.17 -11.03; Ir -2.12 0.17 -11.03; Al 2.12 -2.42 -11.03; Al -2.12 -2.42 -11.03; Al 2.12 0.99 11.26; Al -2.12 0.99 11.26; Ir -2.12 -1.59 11.23; Ir 2.12 -1.59 11.23; Al 2.12 2.76 -11.03; Al -2.12 2.76 -11.03; Ir 2.12 3.59 11.23; Ir -2.12 3.59 11.23; Al 0.00 -0.71 -12.36; Ir 0.00 1.87 12.39; Ir 6.35 0.17 -11.03; Ir -6.35 0.17 -11.03; Ir 0.00 -3.32 12.39; Al 6.35 0.99 11.26; Al -6.35 0.99 11.26; Al 4.23 -0.71 -12.36; Al -4.23 -0.71 -12.36; Al 0.00 4.47 -12.36; Ir 4.23 1.87 12.39; Ir -4.23 1.87 12.39"}, "run_times": ["relaxations with the learned potential PET-MAD, which propose the guest's sites, 3 runs (128 to 160 atoms): 38 to 150 s each on 16 vCPUs (AMD EPYC, Intel Xeon).", "r²SCAN relaxation, 7 runs (128 to 160 atoms): 139 to 386 s each on 8 vCPUs (AMD EPYC).", "r²SCAN single point, with a search for lower electronic states, in the DFT code (128 atoms): 34 s on one H200.", "r²SCAN single point, with a search for lower electronic states, in the DFT code, 5 runs (128 to 160 atoms): 421 to 2,392 s each on 16 vCPUs (AMD EPYC, Intel Xeon, Intel Xeon Platinum 8488C).", "PBEsol stresses of the perfect crystal, for its lattice, in the DFT code (2 atoms): 8 s on 16 vCPUs (AMD EPYC).", "PBEsol single point, with a search for lower electronic states, in the DFT code, 5 runs (128 to 160 atoms): 59 to 747 s each on 16 vCPUs (AMD EPYC, Intel Xeon).", "RPBE stresses of the perfect crystal, for its lattice, in the DFT code (2 atoms): 8 s on 16 vCPUs (AMD EPYC).", "RPBE single point, with a search for lower electronic states, in the DFT code, 5 runs (128 to 160 atoms): 64 to 561 s each on 16 vCPUs (AMD EPYC, Intel Xeon).", "r²SCAN single point, with a search for lower electronic states, in the DFT code, 2 runs (160 atoms): 49 to 74 s each on one H100.", "r²SCAN relaxation (160 atoms): 16 s on one H200.", "r²SCAN relaxation, 4 runs (160 atoms): 281 to 1,293 s each on 16 vCPUs (AMD EPYC, Intel Xeon).", "PBEsol single point, with a search for lower electronic states, in the DFT code (160 atoms): 28 s on one H200.", "RPBE single point, with a search for lower electronic states, in the DFT code (160 atoms): 24 s on one H200."]}